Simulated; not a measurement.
{"formula": "Hg2(AsO4)F", "space_group": "C2/c", "property": "point defect", "of": {"defect": "N on O's site", "site": ["O", "8f", 0.2034, 0.3414, 0.6752]}, "method": {"name": "DD-RSH-CAM supercell at one k-point, with the atoms held where r²SCAN left them after a search in PBEsol, and corrected for its size", "program": "VASP 6.6.1, with our DFT code for the band gap and the permittivities, and pydefect 0.10.1 for the correction", "known_error": "Four deep acceptors' levels were 0.4 to 1.2 eV deeper than measured."}, "notes": ["Only the nearest neighbours are listed, so longer bonds may be left out.", "In our tests on nine oxides of Zn, Cd or main-group metals, DD-RSH-CAM's gap was always wider than the measured one, by 0.7 eV on average. So this gap may be too wide, and levels may lie nearer one edge or both than is given.", "The remaining notes are on the crystal's structure and ground state.", "The gap in r²SCAN is typically 20 to 30% too narrow, by our tests."], "caution": "Some of these results are doubtful; see the notes after them.", "structure": {"cell": {"a": 14.915, "b": 6.748, "c": 11.815, "beta": 124.04}, "sites": [["Hg", "8f", 0.0527, 0.2473, 0.4868], ["Hg", "8f", 0.1518, 0.3871, 0.8414], ["As", "8f", 0.1777, 0.1076, 0.3053], ["O", "8f", 0.0852, 0.0593, 0.1381], ["O", "8f", 0.1358, 0.2995, 0.3575], ["O", "8f", 0.1878, 0.0847, 0.904], ["O", "8f", 0.2034, 0.3414, 0.6752], ["F", "8f", 0.0124, 0.4147, 0.8913]], "relaxed_in": "r²SCAN", "starting_structure": "a guess, made by putting other elements into another crystal's structure, and relaxing or resizing it with learned potentials"}, "values": {"host_band_gap_eV": 3.75, "stable_charges": [0, -1], "transition_levels": [{"charges": "0/-1", "above_valence_band_eV": 2.83, "below_conduction_band_eV": 0.92}]}, "ground_state": {"method": "r²SCAN", "program": "our DFT code", "energy_above_hull_meV_per_atom": 0, "magnetic_order": "none"}, "notes_on_the_results": {"notes": ["Charges from +1 to −1 were calculated, in a supercell of 96 atoms whose images lie 11.8 Å apart. There, at one mean-value k-point, away from Γ, VASP relaxed twelve defect structures with PBEsol, and then, with r²SCAN, the best at each charge that the defect held. A relaxation stops, often at its first step in the second functional, once it is predicted to gain under 4 meV more in the first or 8 meV in the second, and that gain is counted. One that runs out of steps may have up to 50 meV left. The size correction (after Kumagai and Oba) uses a static permittivity of 10.7 to 15.9 by axis. Of three sites it is on the one that is lowest at a charge of −1, by 0.04 and 0.19 eV in PBEsol. Its other charges were started only there, and on another site its levels may differ. Of the four sites that O has, only three were calculated.", "VASP then ran DD-RSH-CAM on two of the defect's structures and on the perfect cell, with the atoms held. Those are the states that were stable in r²SCAN or might become so, and the hybrid hasn't tested any other charge. The valence-band top is the perfect cell's highest level, moved by r²SCAN's step from its k-point to the true top, and the gap of 3.7 eV is DD-RSH-CAM's by our DFT code. These values leave out spin–orbit coupling, which narrows the ground state's gap by 0.05 eV. DD-RSH-CAM's share of exact exchange falls from 100% at short range to 26% at long range, which is the inverse of the crystal's electronic permittivity, and is half way between at 0.4 Å.", "As the Fermi level rises through the gap, the defect's charge goes from 0 to −1. (0/−1) lies 2.83 eV above the valence-band top and 0.92 eV below the conduction-band bottom. No positive state was found to be stable in the gap.", "Counting from the valence-band top, the study from r²SCAN's energies, in HSE06's gap of 2.2 eV, has (0/−1) at 1.45 eV. That puts (0/−1) 0.76 eV below HSE06's conduction-band bottom.", "At a charge of −1, it has 1 As at 1.74 Å and 2 Hg at 2.10 to 2.16 Å, where O had 1 As at 1.69 Å and 1 Hg at 2.19 Å, and lies 0.4 Å off the site. At a charge of 0, with one unpaired electron and 85% of the atoms' spin on one N, it has 1 As at 1.81 Å and 2 Hg at 2.13 to 2.32 Å, where O had 1 As at 1.69 Å and 2 Hg at 2.19 to 2.50 Å, and lies 0.3 Å off the site.", "At a charge of −1, DD-RSH-CAM leaves a force of 1.0 eV/Å, net of any in the perfect cell, on an atom, so that state might gain up to some tenths of an eV by relaxing."]}, "run_times": {"this_property": ["Our DFT code, r²SCAN DFPT permittivity and Born charges with their ground state (32 atoms, 60 k-points, further k-points of its own for the field's response): 4.3 min on 16 vCPUs (Intel Xeon).", "Our DFT code, RPA@r²SCAN dielectric matrix at one q-point with its ground state (32 atoms, 3 k-points, 2,056 empty bands, 150 eV screening cutoff): 2.5 min on 16 vCPUs (Intel Xeon).", "Our DFT code, DD-RSH-CAM single point (32 atoms, 45 k-points): 4.5 min on 32 vCPUs (Intel Xeon).", "Our DFT code, DD-RSH-CAM's screened stand-in single point with band energies (32 atoms, 45 k-points, bands at 1 k-point): 7.1 min on 32 vCPUs (Intel Xeon).", "Our DFT code, r²SCAN single point (32 atoms, 24 k-points): 27 s on 4 vCPUs (Intel Xeon).", "Our DFT code, r²SCAN single point (32 atoms, 72 k-points): 18 s on 16 vCPUs (Intel Xeon).", "Our DFT code, HSE06 single point with band energies (32 atoms, 45 k-points, bands at 1 k-point): 8.7 min on 32 vCPUs (Intel Xeon).", "Our DFT code, r²SCAN single point with band energies (32 atoms, 45 k-points, bands at 4 k-points): 13 s on 16 vCPUs (AMD EPYC).", "Our DFT code, r²SCAN DFPT Γ-point phonons, permittivity and Born charges with their ground state (32 atoms, 60 k-points, further k-points of its own for the field's response): 14 min on 16 vCPUs (Intel Xeon).", "pydefect, finite-size charge corrections, 12 runs: 2 to 3 s each on 4 vCPUs, summing to 25 s.", "Its runs, timed or not, include those on the perfect crystal, and the semilocal search for the defect's structures."]}}